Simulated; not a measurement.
{"formula": "Pd2MnSn", "space_group": "Fm-3m", "property": "relaxed structure and ground state", "method": {"name": "PBE0", "program": "dft", "in_general": "The crystal is relaxed with density functional theory in a plane-wave PAW code, using PBE0, a hybrid functional with a quarter of exact exchange, with spin. DFT starts from a learned potential's guess (PET-MAD or PET-OMat) where that lies near the starting structure, and from the starting structure too where the guess goes far. A few collinear magnetic orders are tried wherever a moment survives, and the relaxation keeps the starting symmetry unless such an order lowers it. All this is at 0 K, for perfectly ordered crystals, without zero-point energy, spin–orbit coupling, a Hubbard U or long-range dispersion forces. Here r²SCAN relaxes each crystal first and searches its magnetic orders. PBE0 then relaxes it again on a coarser k-mesh, and its energy is corrected to the usual mesh by the change that r²SCAN shows between the two. In HSE06, where we tested it, that leaves an error of about 2 meV per atom in an insulator, and up to 20 in a metal. Where both functionals give a crystal no moments and a gap of over 0.15 eV, and r²SCAN shows that the coarser mesh displaces its structure, that is corrected in the same way.", "caveats": ["In a magnetic alloy or element, PBE0 has several states of the d orbitals, and one of lower symmetry may lie below this one. In our tests in HSE06 one did in four of eight such metals, by 0.04 to 0.21 eV per atom. Opposed spins can themselves lower the symmetry and reach such a state, so the difference between the two orders may be off by as much."]}, "notes": ["In a magnetic alloy or element, PBE0 has several states of the d orbitals, and one of lower symmetry may lie below this one. In our tests in HSE06 one did in four of eight such metals, by 0.04 to 0.21 eV per atom. Opposed spins can themselves lower the symmetry and reach such a state, so the difference between the two orders may be off by as much.", "PBE0 began from r²SCAN's result, and ran on a coarser k-mesh. Its energy is corrected to the usual mesh by the change that r²SCAN shows between the two, which in a metal leaves it uncertain by 5 to 20 meV per atom."], "values": {"volume_Å3_per_atom": 16.58, "density_g_per_cm3": 9.68, "formation_energy_eV_per_atom": -0.738, "band_gap_eV": 0.0, "magnetic_order": "ferromagnetic", "net_spin_moment_μB_per_formula_unit": 4.63, "largest_atomic_spin_moment_μB": 4.43}, "structure": {"cell": {"a": 6.425}, "sites": [["Pd", "8c", 0.25, 0.25, 0.25], ["Mn", "4a", 0, 0, 0], ["Sn", "4b", 0.5, 0.5, 0.5]], "relaxed_in": "PBE0", "starting_structure": "a measured one from the Crystallography Open Database", "before_relaxation": {"space_group": "Fm-3m", "cell": {"a": 6.383}, "sites": [["Pd", "8c", 0.25, 0.25, 0.25], ["Mn", "4a", 0, 0, 0], ["Sn", "4b", 0.5, 0.5, 0.5]]}}, "measured": ["Measured at an unlisted temperature: a = 6.383 Å (Physica Status Solidi, Sectio A: Applied Research 3, 959, 1970; COD 1538726). The relaxed volume is 2.0% larger."], "notes_on_the_results": {"notes": ["Relaxed Pd₂MnSn: space group Fm-3m, 4 atoms in the primitive cell, 16.58 Å³ per atom, 9.68 g/cm³", "Neighbours: Pd has 4 Mn at 2.78 Å, 4 Sn at 2.78 Å and 6 Pd at 3.21 Å. Mn has 8 Pd at 2.78 Å and 6 Sn at 3.21 Å. Sn has 8 Pd at 2.78 Å and 6 Mn at 3.21 Å.", "Formation energy: −0.738 eV per atom, from fcc Pd (space group Fm-3m, ferromagnetic in the lowest state that our search found in PBE0, unlike the real metal), antiferromagnetic δ-Mn (space group Im-3m, not its usual form) and grey Sn (space group Fd-3m).", "Magnetism: ferromagnetic, with a net moment of 4.63 μB per formula unit (μ₀M = 0.814 T). The moments within atomic spheres, whose radii are about 0.4 of each atom's shortest bond and so grow with it, are Pd 0.09, Mn 4.43, Sn −0.03 μB. r²SCAN searched the magnetic orders from five collinear starts, and its best with opposed spins was then relaxed in PBE0 too. In PBE0 that lies 13.9 meV per Mn above parallel spins, give or take 80 on these k-meshes, which is too little to rank them. In r²SCAN itself, the best order with opposed spins lies 39 meV per Mn above parallel spins.", "r²SCAN had relaxed the crystal to 16.30 Å³ per atom.", "Band gap (PBE0): none, so it is a metal."]}, "run_times": {"this_calculation": ["r²SCAN single point, 9 runs (spin-polarised): from 4 s (4 atoms, 8×8×8 k-mesh, light settings) to 21 s (16 atoms, 128 k-points, light settings) on 4 vCPUs, summing to 97 s.", "r²SCAN single point, 3 runs (spin-polarised): from 9 s (8 atoms, 864 k-points) to 35 s (16 atoms, 1,024 k-points) on 16 vCPUs, summing to 59 s.", "r²SCAN relaxation, 3 runs (4 atoms, spin-polarised, 4 steps): from 7 s (8×8×8 k-mesh) to 25 s (16×16×16 k-mesh) on 4 vCPUs, summing to 42 s.", "r²SCAN relaxation (8 atoms, 256 k-points, spin-polarised, 5 steps): 8 s on 16 vCPUs (AMD EPYC).", "PBE0 single point, 4 runs (spin-polarised): from 69 s (4 atoms, 8×8×8 k-mesh) to 9.9 min (8 atoms, 256 k-points) on 16 vCPUs, summing to 15 min.", "PBE0 relaxation, 2 runs (spin-polarised, 4 steps): 4.7 min (4 atoms, 8×8×8 k-mesh) and 17 min (8 atoms, 256 k-points) on 16 vCPUs (AMD EPYC).", "Together these used 10 vCPU-hours."]}}